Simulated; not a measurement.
{"material": "monolayer ZrSe₂ on Pt(111)", "family": "contacts to monolayer semiconductors", "design": {"channel": "ZrSe2", "contact": "Pt", "face": null}, "system": "monolayer ZrSe₂ on Pt(111)", "channel": "ZrSe₂", "contact": "Pt", "contact_structure": "fcc", "contact_face": "(111)", "method": "One unstrained sheet on a slab of the contact, relaxed in r²SCAN+rVV10 by our DFT code, with 0.1 eV of Gaussian smearing, from a structure that the learned potential PET-MAD had chosen and relaxed. The free sheet's HSE06 band edges, with spin–orbit shifts from r²SCAN in VASP, are placed by the electrostatic potential at the sheet's innermost atoms. The values are the cells' weighted mean.", "check_against_measurements": {"summary": "Against published spectra of 18 monolayers on clean conductors (such as those of Bruix et al.), hole barriers were 0.20 eV off (root mean square, and 0.64 at worst), and the change from one channel to another 0.13 eV off, while three monolayer transistors' electron barriers (Xing et al. and Liu et al.) were 0.16 to 0.63 eV under the calculated ones. The change from one contact to another is much less sure: in those spectra it was 0.23 eV off, no better than predicting no change (0.20), and in devices, mostly of thicker flakes that were calculated as one sheet, it was 0.34 eV off against 0.42, a gain that rests on one laboratory's series, with only 5 of 14 large calculated changes measured at half their size or more. One more measured contact gave no result, as its relaxation didn't settle. A later comparison, with one spectrum each of MoSSe, WSSe, PtTe₂, phosphorene, arsenene and PbI₂ (such as that of Sakano et al.), was worse: their hole barriers were 0.38 eV off (0.73 for phosphorene), and a change of channel 0.41 eV, against 0.73 for predicting none. Beyond those, only the dichalcogenides of Mo and W, PtSe₂, InSe and GaSe were compared. The other properties, the metallic compounds and most of the other contacts weren't.", "properties": {"electron barrier": {"bar": "missed, with an error of 0.23 eV in a change of contact in spectra, against 0.20 for predicting no change, though it met the bar in devices and, over all the spectra, for a change of channel", "least_change_taken_as_resolved": "0.45 eV"}, "hole barrier": {"bar": "missed, with an error of 0.23 eV in a change of contact in spectra, against 0.20 for predicting no change, though it met the bar in devices and, over all the spectra, for a change of channel", "least_change_taken_as_resolved": "0.45 eV"}}, "failed": {"a barrier's change between two contacts, against spectra": "an error in a change of 0.23 eV, against a bar of 0.40 and 0.20 for predicting no change, though it beat that against devices"}}, "limits": "This is an ideal, clean and static contact to an undoped sheet, unlike a metal that is evaporated straight onto one. The free sheet's edges are moved rigidly, which leaves out the contact's screening of the gap and the mixing of their states. Barriers read from transistors can be far lower. Only pure Fe, Co and Ni have spin, and no charge density wave is looked for, though a contact's free top layer can relax into one. The sheet can shift one thin slab's work function by up to about 0.3 eV.", "caution": "Some of these results are doubtful; see the notes after them.", "definitions": "The electron barrier is the sheet's conduction edge less the Fermi level, and the hole barrier the Fermi level less its valence edge. The spacing is between the two facing planes of atoms. The work of separation parts the two without letting either relax.", "free_sheet": {"structure": "1T", "lattice_A": [3.792, 3.792], "ionisation_energy_eV": 6.015, "electron_affinity_eV": 4.972}, "values": {"electron_barrier_eV": 0.506, "hole_barrier_eV": 0.536, "work_function_of_slab_underside_eV": 5.832, "vacuum_level_change_on_adding_sheet_eV": -0.71, "rigid_work_of_separation_J_per_m2": 1.374, "spacing_between_outer_planes_A": 2.414}, "cells": [{"contact_thickness": "4 planes", "contact_strains": [0.0027, 0.0027], "area_A2": 87.18, "weight": 0.5, "values": {"electron_barrier_eV": 0.471, "hole_barrier_eV": 0.571, "work_function_of_slab_underside_eV": 5.848, "vacuum_level_change_on_adding_sheet_eV": -0.674, "rigid_work_of_separation_J_per_m2": 1.088, "spacing_between_outer_planes_A": 2.448}, "largest_force_eV_per_A": 0.031, "structure_from_learned_potential": {"cell_A": [[-1.896, 9.853, 0.0], [-7.585, -6.568, 0.0], [0.0, 0.0, 26.563]], "symbols": ["Zr", "Se", "Se", "Zr", "Se", "Se", "Zr", "Se", "Se", "Zr", "Se", "Se", "Zr", "Se", "Se", "Zr", "Se", "Se", "Zr", "Se", "Se", "Pt", "Pt", "Pt", "Pt", "Pt", "Pt", "Pt", "Pt", "Pt", "Pt", "Pt", "Pt", "Pt", "Pt", "Pt", "Pt", "Pt", "Pt", "Pt", "Pt", "Pt", "Pt", "Pt", "Pt", "Pt", "Pt", "Pt", "Pt", "Pt", "Pt", "Pt", "Pt", "Pt", "Pt", "Pt", "Pt", "Pt", "Pt", "Pt", "Pt", "Pt", "Pt", "Pt", "Pt", "Pt", "Pt", "Pt", "Pt", "Pt", "Pt", "Pt", "Pt"], "positions_A": [[-14.161, -4.112, 17.856], [-14.146, -1.94, 19.42], [-12.173, -3.108, 16.322], [-16.01, -0.841, 17.844], [-16.151, 1.35, 19.387], [-14.12, 0.358, 16.326], [-12.262, -0.879, 17.85], [-12.242, 1.27, 19.549], [-10.464, 0.371, 16.293], [-14.118, 2.441, 18.076], [-14.205, 4.662, 19.562], [-12.255, 3.535, 16.438], [-8.456, -0.847, 17.638], [-8.415, 1.244, 19.382], [-6.393, 0.275, 16.298], [-10.37, 2.458, 18.056], [-10.29, 4.662, 19.542], [-8.553, 3.497, 16.32], [-12.264, 5.699, 18.069], [-12.186, 8.003, 19.384], [-10.414, 6.657, 16.297], [0.039, 0.019, 13.906], [-1.174, 2.563, 13.9], [-2.771, 0.248, 13.918], [-4.37, -2.07, 13.907], [-5.981, -4.291, 13.803], [-2.316, 5.061, 13.797], [-3.968, 2.797, 13.906], [-5.566, 0.47, 13.901], [-7.154, -1.77, 13.799], [-3.453, 7.566, 13.901], [-5.088, 5.303, 13.799], [-6.706, 3.021, 13.802], [-8.302, 0.745, 13.797], [-8.168, 2.358, 11.558], [-7.439, -4.968, 11.558], [-1.459, -0.674, 11.558], [-4.959, 6.905, 11.558], [-6.564, 4.632, 11.558], [-1.021, 4.126, 11.558], [-2.625, 1.853, 11.558], [-4.23, -0.421, 11.558], [-5.834, -2.695, 11.558], [-2.188, 6.653, 11.558], [-3.792, 4.379, 11.558], [-5.397, 2.105, 11.558], [-7.001, -0.168, 11.558], [-6.855, 1.432, 9.299], [-8.022, 3.958, 9.299], [-2.042, 8.253, 9.299], [-3.646, 5.979, 9.299], [-5.251, 3.705, 9.299], [-7.293, -3.368, 9.299], [-1.313, 0.926, 9.299], [-2.917, -1.347, 9.299], [-4.522, -3.621, 9.299], [-8.46, -0.842, 9.299], [-2.48, 3.453, 9.299], [-4.084, 1.179, 9.299], [-5.688, -1.095, 9.299], [-5.543, 0.505, 7.0], [-6.71, 3.032, 7.0], [-8.314, 0.758, 7.0], [-2.334, 5.053, 7.0], [-3.938, 2.779, 7.0], [-5.98, -4.295, 7.0], [0.0, 0.0, 7.0], [-3.501, 7.579, 7.0], [-5.105, 5.305, 7.0], [-7.147, -1.768, 7.0], [-1.167, 2.526, 7.0], [-2.771, 0.253, 7.0], [-4.376, -2.021, 7.0]]}, "structure_after_dft": {"cell_A": [[-1.896, 9.853, 0.0], [-7.585, -6.568, 0.0], [0.0, 0.0, 26.563]], "symbols": ["Zr", "Se", "Se", "Zr", "Se", "Se", "Zr", "Se", "Se", "Zr", "Se", "Se", "Zr", "Se", "Se", "Zr", "Se", "Se", "Zr", "Se", "Se", "Pt", "Pt", "Pt", "Pt", "Pt", "Pt", "Pt", "Pt", "Pt", "Pt", "Pt", "Pt", "Pt", "Pt", "Pt", "Pt", "Pt", "Pt", "Pt", "Pt", "Pt", "Pt", "Pt", "Pt", "Pt", "Pt", "Pt", "Pt", "Pt", "Pt", "Pt", "Pt", "Pt", "Pt", "Pt", "Pt", "Pt", "Pt", "Pt", "Pt", "Pt", "Pt", "Pt", "Pt", "Pt", "Pt", "Pt", "Pt", "Pt", "Pt", "Pt", "Pt"], "positions_A": [[-14.178, -4.094, 17.836], [-14.147, -1.933, 19.402], [-12.161, -3.102, 16.312], [-16.004, -0.828, 17.835], [-16.202, 1.378, 19.301], [-14.13, 0.37, 16.312], [-12.262, -0.882, 17.833], [-12.242, 1.272, 19.532], [-10.52, 0.438, 16.262], [-14.128, 2.438, 18.079], [-14.217, 4.665, 19.532], [-12.252, 3.538, 16.44], [-8.458, -0.839, 17.414], [-8.405, 1.198, 19.301], [-6.322, 0.308, 16.263], [-10.359, 2.465, 18.078], [-10.292, 4.68, 19.532], [-8.565, 3.498, 16.312], [-12.266, 5.715, 18.077], [-12.147, 8.042, 19.299], [-10.43, 6.589, 16.261], [0.035, 0.019, 13.894], [-1.172, 2.565, 13.883], [-2.771, 0.252, 13.93], [-4.378, -2.062, 13.894], [-5.98, -4.286, 13.82], [-2.326, 5.057, 13.823], [-3.973, 2.799, 13.893], [-5.574, 0.482, 13.884], [-7.155, -1.764, 13.824], [-3.466, 7.562, 13.884], [-5.098, 5.3, 13.821], [-6.717, 3.028, 13.82], [-8.313, 0.748, 13.824], [-8.168, 2.358, 11.564], [-7.439, -4.968, 11.564], [-1.459, -0.674, 11.564], [-4.959, 6.905, 11.564], [-6.564, 4.632, 11.564], [-1.021, 4.126, 11.564], [-2.625, 1.853, 11.564], [-4.23, -0.421, 11.564], [-5.834, -2.695, 11.564], [-2.188, 6.653, 11.564], [-3.792, 4.379, 11.564], [-5.397, 2.105, 11.564], [-7.001, -0.168, 11.564], [-6.855, 1.432, 9.321], [-8.022, 3.958, 9.321], [-2.042, 8.253, 9.321], [-3.646, 5.979, 9.321], [-5.251, 3.705, 9.321], [-7.293, -3.368, 9.321], [-1.313, 0.926, 9.321], [-2.917, -1.347, 9.321], [-4.522, -3.621, 9.321], [-8.46, -0.842, 9.321], [-2.48, 3.453, 9.321], [-4.084, 1.179, 9.321], [-5.688, -1.095, 9.321], [-5.543, 0.505, 7.039], [-6.71, 3.032, 7.039], [-8.314, 0.758, 7.039], [-2.334, 5.053, 7.039], [-3.938, 2.779, 7.039], [-5.98, -4.295, 7.039], [0.0, 0.0, 7.039], [-3.501, 7.579, 7.039], [-5.105, 5.305, 7.039], [-7.147, -1.768, 7.039], [-1.167, 2.526, 7.039], [-2.771, 0.253, 7.039], [-4.376, -2.021, 7.039]]}}, {"contact_thickness": "5 planes", "contact_strains": [0.0027, 0.0027], "area_A2": 87.18, "weight": 0.5, "values": {"electron_barrier_eV": 0.541, "hole_barrier_eV": 0.501, "work_function_of_slab_underside_eV": 5.815, "vacuum_level_change_on_adding_sheet_eV": -0.746, "rigid_work_of_separation_J_per_m2": 1.659, "spacing_between_outer_planes_A": 2.381}, "largest_force_eV_per_A": 0.022, "structure_from_learned_potential": {"cell_A": [[-1.896, 9.853, 0.0], [-7.585, -6.568, 0.0], [0.0, 0.0, 28.845]], "symbols": ["Zr", "Se", "Se", "Zr", "Se", "Se", "Zr", "Se", "Se", "Zr", "Se", "Se", "Zr", "Se", "Se", "Zr", "Se", "Se", "Zr", "Se", "Se", "Pt", "Pt", "Pt", "Pt", "Pt", "Pt", "Pt", "Pt", "Pt", "Pt", "Pt", "Pt", "Pt", "Pt", "Pt", "Pt", "Pt", "Pt", "Pt", "Pt", "Pt", "Pt", "Pt", "Pt", "Pt", "Pt", "Pt", "Pt", "Pt", "Pt", "Pt", "Pt", "Pt", "Pt", "Pt", "Pt", "Pt", "Pt", "Pt", "Pt", "Pt", "Pt", "Pt", "Pt", "Pt", "Pt", "Pt", "Pt", "Pt", "Pt", "Pt", "Pt", "Pt", "Pt", "Pt", "Pt", "Pt", "Pt", "Pt", "Pt", "Pt", "Pt", "Pt", "Pt", "Pt"], "positions_A": [[-7.741, 4.986, 20.14], [-7.727, 7.155, 21.707], [-5.751, 5.987, 18.612], [-9.596, 8.25, 20.133], [-9.732, 10.442, 21.679], [-7.706, 9.452, 18.614], [-5.847, 8.221, 20.136], [-5.828, 10.366, 21.836], [-4.042, 9.465, 18.583], [-7.706, 11.535, 20.361], [-7.787, 13.759, 21.845], [-5.836, 12.628, 18.729], [-2.04, 8.248, 19.937], [-1.993, 10.342, 21.676], [0.02, 9.37, 18.588], [-3.949, 11.549, 20.344], [-3.87, 13.754, 21.835], [-2.136, 12.592, 18.608], [-5.841, 14.794, 20.356], [-5.772, 17.098, 21.677], [-3.994, 15.756, 18.586], [0.012, -0.016, 16.089], [-1.127, 2.547, 16.197], [-2.722, 0.241, 16.19], [-4.36, -2.024, 16.092], [-5.98, -4.308, 16.093], [-2.346, 5.091, 16.19], [-3.937, 2.775, 16.209], [-5.535, 0.455, 16.199], [-7.148, -1.765, 16.094], [-3.487, 7.588, 16.088], [-5.142, 5.323, 16.199], [-6.734, 2.992, 16.193], [-8.323, 0.754, 16.09], [-8.168, 2.358, 13.842], [-7.439, -4.968, 13.842], [-1.459, -0.674, 13.842], [-4.959, 6.905, 13.842], [-6.564, 4.632, 13.842], [-1.021, 4.126, 13.842], [-2.625, 1.853, 13.842], [-4.23, -0.421, 13.842], [-5.834, -2.695, 13.842], [-2.188, 6.653, 13.842], [-3.792, 4.379, 13.842], [-5.397, 2.105, 13.842], [-7.001, -0.168, 13.842], [-6.855, 1.432, 11.573], [-8.022, 3.958, 11.573], [-2.042, 8.253, 11.573], [-3.646, 5.979, 11.573], [-5.251, 3.705, 11.573], [-7.293, -3.368, 11.573], [-1.313, 0.926, 11.573], [-2.917, -1.347, 11.573], [-4.522, -3.621, 11.573], [-8.46, -0.842, 11.573], [-2.48, 3.453, 11.573], [-4.084, 1.179, 11.573], [-5.688, -1.095, 11.573], [-5.543, 0.505, 9.305], [-6.71, 3.032, 9.305], [-8.314, 0.758, 9.305], [-2.334, 5.053, 9.305], [-3.938, 2.779, 9.305], [-5.98, -4.295, 9.305], [0.0, 0.0, 9.305], [-3.501, 7.579, 9.305], [-5.105, 5.305, 9.305], [-7.147, -1.768, 9.305], [-1.167, 2.526, 9.305], [-2.771, 0.253, 9.305], [-4.376, -2.021, 9.305], [-4.23, -0.421, 7.0], [-5.397, 2.105, 7.0], [-7.001, -0.168, 7.0], [-1.021, 4.126, 7.0], [-2.625, 1.853, 7.0], [-6.564, 4.632, 7.0], [-8.168, 2.358, 7.0], [-2.188, 6.653, 7.0], [-3.792, 4.379, 7.0], [-5.834, -2.695, 7.0], [-7.439, -4.968, 7.0], [-1.459, -0.674, 7.0], [-4.959, 6.905, 7.0]]}, "structure_after_dft": {"cell_A": [[-1.896, 9.853, 0.0], [-7.585, -6.568, 0.0], [0.0, 0.0, 28.845]], "symbols": ["Zr", "Se", "Se", "Zr", "Se", "Se", "Zr", "Se", "Se", "Zr", "Se", "Se", "Zr", "Se", "Se", "Zr", "Se", "Se", "Zr", "Se", "Se", "Pt", "Pt", "Pt", "Pt", "Pt", "Pt", "Pt", "Pt", "Pt", "Pt", "Pt", "Pt", "Pt", "Pt", "Pt", "Pt", "Pt", "Pt", "Pt", "Pt", "Pt", "Pt", "Pt", "Pt", "Pt", "Pt", "Pt", "Pt", "Pt", "Pt", "Pt", "Pt", "Pt", "Pt", "Pt", "Pt", "Pt", "Pt", "Pt", "Pt", "Pt", "Pt", "Pt", "Pt", "Pt", "Pt", "Pt", "Pt", "Pt", "Pt", "Pt", "Pt", "Pt", "Pt", "Pt", "Pt", "Pt", "Pt", "Pt", "Pt", "Pt", "Pt", "Pt", "Pt", "Pt"], "positions_A": [[-7.783, 5.021, 20.115], [-7.723, 7.165, 21.687], [-5.749, 6.005, 18.591], [-9.55, 8.292, 20.118], [-9.886, 10.541, 21.34], [-7.702, 9.457, 18.593], [-5.833, 8.186, 20.121], [-5.775, 10.361, 21.831], [-4.255, 9.672, 18.52], [-7.678, 11.497, 20.405], [-7.825, 13.738, 21.831], [-5.827, 12.639, 18.76], [-2.035, 8.262, 18.731], [-1.979, 10.165, 21.327], [0.299, 9.473, 18.522], [-3.91, 11.607, 20.4], [-3.877, 13.82, 21.83], [-2.13, 12.607, 18.589], [-5.889, 14.815, 20.403], [-5.609, 17.206, 21.335], [-4.045, 15.486, 18.521], [-0.007, -0.03, 16.246], [-1.123, 2.528, 16.213], [-2.758, 0.242, 16.183], [-4.362, -2.028, 16.155], [-5.991, -4.3, 16.156], [-2.325, 5.071, 16.184], [-3.935, 2.781, 16.26], [-5.561, 0.471, 16.214], [-7.144, -1.752, 16.155], [-3.466, 7.588, 16.245], [-5.123, 5.343, 16.213], [-6.723, 3.03, 16.184], [-8.334, 0.785, 16.246], [-8.168, 2.358, 13.895], [-7.439, -4.968, 13.895], [-1.459, -0.674, 13.895], [-4.959, 6.905, 13.895], [-6.564, 4.632, 13.895], [-1.021, 4.126, 13.895], [-2.625, 1.853, 13.895], [-4.23, -0.421, 13.895], [-5.834, -2.695, 13.895], [-2.188, 6.653, 13.895], [-3.792, 4.379, 13.895], [-5.397, 2.105, 13.895], [-7.001, -0.168, 13.895], [-6.855, 1.432, 11.646], [-8.022, 3.958, 11.646], [-2.042, 8.253, 11.646], [-3.646, 5.979, 11.646], [-5.251, 3.705, 11.646], [-7.293, -3.368, 11.646], [-1.313, 0.926, 11.646], [-2.917, -1.347, 11.646], [-4.522, -3.621, 11.646], [-8.46, -0.842, 11.646], [-2.48, 3.453, 11.646], [-4.084, 1.179, 11.646], [-5.688, -1.095, 11.646], [-5.543, 0.505, 9.398], [-6.71, 3.032, 9.398], [-8.314, 0.758, 9.398], [-2.334, 5.053, 9.398], [-3.938, 2.779, 9.398], [-5.98, -4.295, 9.398], [0.0, 0.0, 9.398], [-3.501, 7.579, 9.398], [-5.105, 5.305, 9.398], [-7.147, -1.768, 9.398], [-1.167, 2.526, 9.398], [-2.771, 0.253, 9.398], [-4.376, -2.021, 9.398], [-4.23, -0.421, 7.111], [-5.397, 2.105, 7.111], [-7.001, -0.168, 7.111], [-1.021, 4.126, 7.111], [-2.625, 1.853, 7.111], [-6.564, 4.632, 7.111], [-8.168, 2.358, 7.111], [-2.188, 6.653, 7.111], [-3.792, 4.379, 7.111], [-5.834, -2.695, 7.111], [-7.439, -4.968, 7.111], [-1.459, -0.674, 7.111], [-4.959, 6.905, 7.111]]}}], "notes_on_the_results": {"notes": ["a bond in the sheet has changed by over 10%, so the barriers only say where the free sheet's edges would lie"]}, "run_times": ["starting structure from the learned potential PET-MAD, 2 runs (73 to 86 atoms): 46 to 76 s each on 16 vCPUs (AMD EPYC, Intel Xeon).", "r²SCAN+rVV10 relaxation in our DFT code, 2 runs (73 to 86 atoms): 768 to 2,597 s each on 16 vCPUs (AMD EPYC).", "r²SCAN+rVV10 single point in our DFT code, 2 runs (73 to 86 atoms): 219 to 238 s each on 60 vCPUs (AMD EPYC).", "r²SCAN+rVV10 single points on the whole and its two parts in our DFT code, 2 runs (73 to 86 atoms): 123 to 168 s each on 16 vCPUs (AMD EPYC)."]}